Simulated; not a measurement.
{"formula": "SrSiS3", "space_group": "P2_1/c", "property": "band gap", "method": {"name": "HSE06, without phonons or spin–orbit coupling, but for the values that name the coupling", "program": "dft", "known_error": "In our tests on crystals other than halides to which it gave 4 to 6 eV, HSE06 missed 14 measured band gaps by 0.4 eV on average, nearly always too narrow, and 28 edges of absorption by as much, either way."}, "notes": ["Coordinates of k are in the reciprocal axes of the conventional cell."], "caution": "The crystal's structure or ground state is in some doubt; see the notes after the results.", "values": {"band_gap_eV": 4.16, "gap_type": "indirect", "valence_top_at": "zone-boundary point k = (0.5, 0, 0)", "conduction_bottom_at": "Γ", "least_direct_gap_eV": 4.3, "least_direct_gap_at": "Γ", "band_gap_with_spin_orbit_eV": 4.16}, "structure": {"cell": {"a": 5.857, "b": 8.29, "c": 11.745, "beta": 109.4}, "sites": [["Sr", "4e", 0.1456, 0.1698, 0.1891], ["Si", "4e", 0.1143, 0.6077, 0.0975], ["S", "4e", 0.0409, 0.1667, 0.9109], ["S", "4e", 0.1954, 0.5614, 0.9341], ["S", "4e", 0.3634, 0.5331, 0.2582]], "relaxed_in": "r²SCAN+rVV10", "starting_structure": "a calculated one from the Alexandria database"}, "ground_state": {"method": "r²SCAN+rVV10", "program": "dft", "energy_above_hull_meV_per_atom": 91, "band_gap_eV": 3.45, "magnetic_order": "none"}, "notes_on_the_results": {"notes": ["Spin–orbit coupling doesn't change the gap in r²SCAN on this structure, and so is taken not to change HSE06's.", "The remaining notes are on the crystal's structure and ground state.", "Started from a learned potential's guess instead, DFT relaxes the crystal into another form, with space group P2_1/c and 25.17 Å³ per atom, which is 10 meV per atom lower, and which the energy above the hull doesn't count."]}, "run_times": {"this_property": ["HSE06 single point with band energies (20 atoms, 18 k-points, bands at 10 k-points): 42 s on 16 vCPUs (Intel Xeon).", "r²SCAN single point (20 atoms, 16 k-points): 13 s on 4 vCPUs (Intel Xeon).", "r²SCAN single point (20 atoms, 84 k-points): 11 s on 16 vCPUs (Intel Xeon).", "r²SCAN single point with band energies, 2 runs (20 atoms, 16 k-points): 11 s (bands at 28 k-points) and 20 s (bands at 54 k-points) on 16 vCPUs (Intel Xeon).", "r²SCAN+SOC single point with band energies (20 atoms, 16 k-points, with a search for the band edges over many further k-points): 37 s on 16 vCPUs (Intel Xeon).", "Together these used 33 vCPU-minutes.", "Of these, the runs added for a study of the band edges with spin–orbit coupling (methods run: r²SCAN, r²SCAN+SOC) used 22 vCPU-minutes.", "A calculation may also rest on runs that weren't added for it."]}}